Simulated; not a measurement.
{"formula": "KTlBeCl4", "space_group": "P2_1/m", "property": "electric field gradients and quadrupole couplings", "method": {"name": "r²SCAN+rVV10", "program": "dft", "known_error": "In our tests on 74 crystals, 83 quadrupole couplings of various elements lay typically 10% from the measured ones, and within 25% four times in five, though small ones can be far off."}, "notes": ["The gradients are for atoms at rest. Vzz is the tensor's principal value of largest size. A coupling is the size of eQVzz/h, for the isotope's tabulated quadrupole moment Q (Stone, IAEA, INDC(NDS)-0833, 2021). A site's number counts its element's sites in the structure's order.", "Spin–orbit coupling is left out, which can move the gradients at and beside Tl. In our tests it moved some heavy elements' by next to nothing, and Bi's in Bi₂Se₃ by over half.", "We haven't compared a gradient at Tl with measurement, so the known error doesn't cover it.", "The remaining notes are on the crystal's structure and ground state.", "Without spin–orbit coupling, the gap in r²SCAN+rVV10 of a halide of Tl or Pb is typically about 10% too narrow.", "With spin–orbit coupling a gap in r²SCAN+rVV10 is usually too narrow, so it needn't be nearer the real one than the gap without."], "structure": {"cell": {"a": 6.319, "b": 6.682, "c": 8.937, "beta": 109.91}, "sites": [["K", "2e", 0.2004, 0.25, 0.0275], ["Tl", "2e", 0.3283, 0.25, 0.5932], ["Be", "2e", 0.8235, 0.25, 0.224], ["Cl", "2e", 0.5983, 0.25, 0.3382], ["Cl", "2e", 0.6689, 0.25, 0.9811], ["Cl", "4f", -0.0237, 0.5059, 0.716]], "relaxed_in": "r²SCAN+rVV10", "starting_structure": "a calculated one from the Alexandria database"}, "values": {"sites": {"K": {"Vzz_1e21_V_per_m2": -1.38, "asymmetry": 0.64, "isotope": "39K", "quadrupole_coupling_size_MHz": 2.01, "highest_NQR_line_MHz": 1.07}, "Tl": {"Vzz_1e21_V_per_m2": 2.22, "asymmetry": 0.49}, "Be": {"Vzz_1e21_V_per_m2": 0.06, "asymmetry": 0.3, "isotope": "9Be", "quadrupole_coupling_size_MHz": 0.077, "highest_NQR_line_MHz": 0.039}, "Cl1": {"Vzz_1e21_V_per_m2": 8.65, "asymmetry": 0.39, "Vzz_axis": "towards a neighbouring Be", "isotope": "35Cl", "quadrupole_coupling_size_MHz": 17.1, "highest_NQR_line_MHz": 8.75}, "Cl2": {"Vzz_1e21_V_per_m2": 8.3, "asymmetry": 0.06, "Vzz_axis": "towards a neighbouring Be", "isotope": "35Cl", "quadrupole_coupling_size_MHz": 16.4, "highest_NQR_line_MHz": 8.2}, "Cl3": {"Vzz_1e21_V_per_m2": 6.27, "asymmetry": 0.11, "Vzz_axis": "towards a neighbouring Be", "isotope": "35Cl", "quadrupole_coupling_size_MHz": 12.4, "highest_NQR_line_MHz": 6.21}}}, "ground_state": {"method": "r²SCAN+rVV10", "program": "dft", "energy_above_hull_meV_per_atom": 0, "magnetic_order": "none"}, "notes_on_the_results": {"notes": ["By Löwdin's projections, Cl1's p orbital along the axis of Vzz holds 1.69 electrons, and the two across it 1.88 each on average; Cl2's p orbital along the axis of Vzz holds 1.70 electrons, and the two across it 1.91 each on average; Cl3's p orbital along the axis of Vzz holds 1.72 electrons, and the two across it 1.87 each on average. These counts move charge from anions to cations, so they compare only between sites with like neighbours, and to about 0.03 electron. In our tests such counts followed large changes of a gradient, but not always those of about 10%."]}, "run_times": {"this_property": ["r²SCAN+rVV10 single point with electric field gradients (14 atoms, 120 k-points): 10 s on 16 vCPUs (AMD EPYC).", "r²SCAN+rVV10 single point (14 atoms, 120 k-points): 17 s on 16 vCPUs (Intel Xeon).", "Together these used 7.2 vCPU-minutes."]}}